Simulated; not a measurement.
{"material": "amorphous Sm₀.₆Y₀.₄O₁.₅ on GaN", "family": "amorphous insulators on GaN and silicon carbide", "design": {"channel": "GaN", "host": "Sm", "guest": "Y", "share": 0.4, "nitrogen": 0}, "what": "one periodic stack of amorphous Sm₀.₆Y₀.₄O₁.₅ and GaN(0001), with two interfaces", "formula": "Ga120Sm24Y16H18N120O69", "method": "Quenched from the melt with the learned potential PET-MAD, and partly relaxed in r²SCAN (our DFT code) with the channel's inner planes held. The barriers use this stack's line-up, HSE06 edges for the channel, and dielectric-dependent PBE0 edges for the vibrating glass. The channel is two mirrored halves, whose backs are capped with hydrogen and face each other across a gap.", "check_against_measurements": {"summary": "Barriers for holes were compared with 18 photoemission values from three groups, mostly of simple oxides on GaN. A change of insulator within one group's values was 0.63 eV off, against 1.03 eV for predicting no change, but among the metal oxides alone it was hardly better than predicting no change. Barriers for electrons failed the same check (1.6 eV off, no better than no change), and oxynitrides, the interface's own dipole and the other properties are unchecked.", "properties": {"barrier for holes": {"bar": "missed, with an error in a change of 0.63 eV, where 0.5 was allowed and predicting no change gives 1.03", "least_change_taken_as_resolved": "0.65 eV"}}, "failed": {"barrier for electrons": "an error in a change of 1.63 eV, against a bar of 0.50 and 1.60 for predicting no change"}}, "caveats": ["The learned potential treated Sm as Y. DFT has Sm with its 4f shell in the core, so the edges leave out any 4f levels.", "The hybrid's gaps of these glasses can miss those of real films by about 2 eV either way. Silica's is 9.9 eV against a measured 8.9 (Afanas'ev and Stesmans, 2000), and MgO's barriers on GaN are 2.3 eV for holes and 0.1 for electrons, against a measured 1.2 and 2.8 (Supardan and colleagues, 2019)."], "caution": "Some of these results are doubtful; see the notes after them.", "quench_ps": 13.8, "barriers_ev": {"electrons": 1.585, "holes": 0.419}, "r2scan_gap_at_one_k_point_ev": 2.213, "largest_force_left_ev_angstrom": 0.396, "structure_from_learned_potential": {"lattice_angstrom": [[9.567, 5.524, 0.0], [-9.567, 5.524, 0.0], [0.0, 0.0, 45.804]], "sites_fractional": [["Ga", 0.0003, 0.5026, 0.6124], ["Ga", 0.1622, 0.8286, 0.6135], ["Ga", 0.9964, 0.9998, 0.6141], ["Ga", 0.1661, 0.3382, 0.6052], ["Ga", 0.3344, 0.6736, 0.6157], ["Ga", 0.3321, 0.1653, 0.6035], ["Ga", 0.5008, 0.4956, 0.6147], ["Ga", 0.665, 0.8377, 0.6138], ["Ga", 0.4996, 0.0109, 0.6154], ["Ga", 0.6745, 0.3379, 0.6118], ["Ga", 0.8335, 0.6692, 0.6151], ["Ga", 0.8336, 0.1673, 0.6118], ["N", 0.1687, 0.6667, 0.5984], ["N", 0.3283, 0.9967, 0.5983], ["N", 0.1653, 0.1689, 0.5985], ["N", 0.3368, 0.5044, 0.6002], ["N", 0.499, 0.8407, 0.6001], ["N", 0.5013, 0.3317, 0.5979], ["N", 0.6633, 0.667, 0.6001], ["N", 0.8329, 0.9999, 0.5984], ["N", 0.6673, 0.1682, 0.5982], ["N", 0.8359, 0.5066, 0.5982], ["N", 0.9994, 0.836, 0.599], ["N", 0.9994, 0.335, 0.5971], ["Ga", 0.1673, 0.6665, 0.5563], ["Ga", 0.333, 0.9962, 0.5552], ["Ga", 0.1639, 0.165, 0.5542], ["Ga", 0.3367, 0.5037, 0.556], ["Ga", 0.5002, 0.8347, 0.5571], ["Ga", 0.5026, 0.3356, 0.5549], ["Ga", 0.6675, 0.6677, 0.5571], ["Ga", 0.8324, 0.9992, 0.5561], ["Ga", 0.6661, 0.1662, 0.556], ["Ga", 0.8343, 0.5022, 0.556], ["Ga", 0.9996, 0.8329, 0.5567], ["Ga", 0.9978, 0.3337, 0.5547], ["N", 0.0, 0.5, 0.5419], ["N", 0.1667, 0.8333, 0.5419], ["N", 0.0, 0.0, 0.5419], ["N", 0.1667, 0.3333, 0.5419], ["N", 0.3333, 0.6667, 0.5419], ["N", 0.3333, 0.1667, 0.5419], ["N", 0.5, 0.5, 0.5419], ["N", 0.6667, 0.8333, 0.5419], ["N", 0.5, 0.0, 0.5419], ["N", 0.6667, 0.3333, 0.5419], ["N", 0.8333, 0.6667, 0.5419], ["N", 0.8333, 0.1667, 0.5419], ["Ga", 0.0, 0.5, 0.4992], ["Ga", 0.1667, 0.8333, 0.4992], ["Ga", 0.0, 0.0, 0.4992], ["Ga", 0.1667, 0.3333, 0.4992], ["Ga", 0.3333, 0.6667, 0.4992], ["Ga", 0.3333, 0.1667, 0.4992], ["Ga", 0.5, 0.5, 0.4992], ["Ga", 0.6667, 0.8333, 0.4992], ["Ga", 0.5, 0.0, 0.4992], ["Ga", 0.6667, 0.3333, 0.4992], ["Ga", 0.8333, 0.6667, 0.4992], ["Ga", 0.8333, 0.1667, 0.4992], ["N", 0.1667, 0.6667, 0.4852], ["N", 0.3333, 1.0, 0.4852], ["N", 0.1667, 0.1667, 0.4852], ["N", 0.3333, 0.5, 0.4852], ["N", 0.5, 0.8333, 0.4852], ["N", 0.5, 0.3333, 0.4852], ["N", 0.6667, 0.6667, 0.4852], ["N", 0.8333, 1.0, 0.4852], ["N", 0.6667, 0.1667, 0.4852], ["N", 0.8333, 0.5, 0.4852], ["N", 0.0, 0.8333, 0.4852], ["N", 1.0, 0.3333, 0.4852], ["Ga", 0.1667, 0.6667, 0.4425], ["Ga", 0.3333, 1.0, 0.4425], ["Ga", 0.1667, 0.1667, 0.4425], ["Ga", 0.3333, 0.5, 0.4425], ["Ga", 0.5, 0.8333, 0.4425], ["Ga", 0.5, 0.3333, 0.4425], ["Ga", 0.6667, 0.6667, 0.4425], ["Ga", 0.8333, 1.0, 0.4425], ["Ga", 0.6667, 0.1667, 0.4425], ["Ga", 0.8333, 0.5, 0.4425], ["Ga", 0.0, 0.8333, 0.4425], ["Ga", 1.0, 0.3333, 0.4425], ["N", 0.0, 0.5, 0.4285], ["N", 0.1667, 0.8333, 0.4285], ["N", 0.0, 0.0, 0.4285], ["N", 0.1667, 0.3333, 0.4285], ["N", 0.3333, 0.6667, 0.4285], ["N", 0.3333, 0.1667, 0.4285], ["N", 0.5, 0.5, 0.4285], ["N", 0.6667, 0.8333, 0.4285], ["N", 0.5, 0.0, 0.4285], ["N", 0.6667, 0.3333, 0.4285], ["N", 0.8333, 0.6667, 0.4285], ["N", 0.8333, 0.1667, 0.4285], ["Ga", 0.0, 0.5, 0.3857], ["Ga", 0.1667, 0.8333, 0.3857], ["Ga", 0.0, 0.0, 0.3857], ["Ga", 0.1667, 0.3333, 0.3857], ["Ga", 0.3333, 0.6667, 0.3857], ["Ga", 0.3333, 0.1667, 0.3857], ["Ga", 0.5, 0.5, 0.3857], ["Ga", 0.6667, 0.8333, 0.3857], ["Ga", 0.5, 0.0, 0.3857], ["Ga", 0.6667, 0.3333, 0.3857], ["Ga", 0.8333, 0.6667, 0.3857], ["Ga", 0.8333, 0.1667, 0.3857], ["N", 0.1667, 0.6667, 0.3718], ["N", 0.3333, 1.0, 0.3718], ["N", 0.1667, 0.1667, 0.3718], ["N", 0.3333, 0.5, 0.3718], ["N", 0.5, 0.8333, 0.3718], ["N", 0.5, 0.3333, 0.3718], ["N", 0.6667, 0.6667, 0.3718], ["N", 0.8333, 1.0, 0.3718], ["N", 0.6667, 0.1667, 0.3718], ["N", 0.8333, 0.5, 0.3718], ["N", 0.0, 0.8333, 0.3718], ["N", 1.0, 0.3333, 0.3718], ["H", 0.3333, 1.0, 0.3495], ["H", 0.1667, 0.1667, 0.3495], ["H", 0.3333, 0.5, 0.3495], ["H", 0.5, 0.8333, 0.3495], ["H", 0.6667, 0.6667, 0.3495], ["H", 0.6667, 0.1667, 0.3495], ["H", 0.8333, 0.5, 0.3495], ["H", 0.0, 0.8333, 0.3495], ["H", 1.0, 0.3333, 0.3495], ["Ga", 0.9944, 0.4859, 0.0001], ["Ga", 0.1513, 0.8078, 0.9997], ["Ga", 0.013, 0.0029, 0.0003], ["Ga", 0.1688, 0.3396, 0.0003], ["Ga", 0.3436, 0.6754, 0.9999], ["Ga", 0.3367, 0.1698, 0.9998], ["Ga", 0.5008, 0.4985, 0.0085], ["Ga", 0.6672, 0.835, 0.0005], ["Ga", 0.494, 0.0029, 0.9975], ["Ga", 0.6727, 0.3355, 0.9973], ["Ga", 0.8289, 0.6689, 0.0001], ["Ga", 0.8371, 0.1562, 0.9984], ["N", 0.1658, 0.6532, 0.0141], ["N", 0.3218, 0.9918, 0.0121], ["N", 0.1736, 0.1746, 0.014], ["N", 0.337, 0.5051, 0.0148], ["N", 0.504, 0.8427, 0.0143], ["N", 0.5048, 0.3321, 0.0142], ["N", 0.6642, 0.6671, 0.0154], ["N", 0.8401, 0.994, 0.0145], ["N", 0.6686, 0.1656, 0.0113], ["N", 0.8349, 0.5024, 0.0134], ["N", 0.9991, 0.8294, 0.0144], ["N", 0.9975, 0.3242, 0.0147], ["Ga", 0.1662, 0.6647, 0.0567], ["Ga", 0.3315, 0.998, 0.0557], ["Ga", 0.1672, 0.1675, 0.0566], ["Ga", 0.332, 0.5008, 0.0577], ["Ga", 0.5007, 0.8353, 0.0566], ["Ga", 0.501, 0.331, 0.0575], ["Ga", 0.6686, 0.6689, 0.058], ["Ga", 0.8345, 0.9998, 0.0566], ["Ga", 0.6673, 0.1662, 0.0552], ["Ga", 0.8337, 0.5004, 0.0561], ["Ga", 0.0002, 0.8332, 0.0568], ["Ga", 0.999, 0.3316, 0.0568], ["N", 0.0, 0.5, 0.0707], ["N", 0.1667, 0.8333, 0.0707], ["N", 0.0, 0.0, 0.0707], ["N", 0.1667, 0.3333, 0.0707], ["N", 0.3333, 0.6667, 0.0707], ["N", 0.3333, 0.1667, 0.0707], ["N", 0.5, 0.5, 0.0707], ["N", 0.6667, 0.8333, 0.0707], ["N", 0.5, 0.0, 0.0707], ["N", 0.6667, 0.3333, 0.0707], ["N", 0.8333, 0.6667, 0.0707], ["N", 0.8333, 0.1667, 0.0707], ["Ga", 0.0, 0.5, 0.1134], ["Ga", 0.1667, 0.8333, 0.1134], ["Ga", 0.0, 0.0, 0.1134], ["Ga", 0.1667, 0.3333, 0.1134], ["Ga", 0.3333, 0.6667, 0.1134], ["Ga", 0.3333, 0.1667, 0.1134], ["Ga", 0.5, 0.5, 0.1134], ["Ga", 0.6667, 0.8333, 0.1134], ["Ga", 0.5, 0.0, 0.1134], ["Ga", 0.6667, 0.3333, 0.1134], ["Ga", 0.8333, 0.6667, 0.1134], ["Ga", 0.8333, 0.1667, 0.1134], ["N", 0.1667, 0.6667, 0.1274], ["N", 0.3333, 1.0, 0.1274], ["N", 0.1667, 0.1667, 0.1274], ["N", 0.3333, 0.5, 0.1274], ["N", 0.5, 0.8333, 0.1274], ["N", 0.5, 0.3333, 0.1274], ["N", 0.6667, 0.6667, 0.1274], ["N", 0.8333, 1.0, 0.1274], ["N", 0.6667, 0.1667, 0.1274], ["N", 0.8333, 0.5, 0.1274], ["N", 0.0, 0.8333, 0.1274], ["N", 1.0, 0.3333, 0.1274], ["Ga", 0.1667, 0.6667, 0.1701], ["Ga", 0.3333, 1.0, 0.1701], ["Ga", 0.1667, 0.1667, 0.1701], ["Ga", 0.3333, 0.5, 0.1701], ["Ga", 0.5, 0.8333, 0.1701], ["Ga", 0.5, 0.3333, 0.1701], ["Ga", 0.6667, 0.6667, 0.1701], ["Ga", 0.8333, 1.0, 0.1701], ["Ga", 0.6667, 0.1667, 0.1701], ["Ga", 0.8333, 0.5, 0.1701], ["Ga", 0.0, 0.8333, 0.1701], ["Ga", 1.0, 0.3333, 0.1701], ["N", 0.0, 0.5, 0.1841], ["N", 0.1667, 0.8333, 0.1841], ["N", 0.0, 0.0, 0.1841], ["N", 0.1667, 0.3333, 0.1841], ["N", 0.3333, 0.6667, 0.1841], ["N", 0.3333, 0.1667, 0.1841], ["N", 0.5, 0.5, 0.1841], ["N", 0.6667, 0.8333, 0.1841], ["N", 0.5, 0.0, 0.1841], ["N", 0.6667, 0.3333, 0.1841], ["N", 0.8333, 0.6667, 0.1841], ["N", 0.8333, 0.1667, 0.1841], ["Ga", 0.0, 0.5, 0.2268], ["Ga", 0.1667, 0.8333, 0.2268], ["Ga", 0.0, 0.0, 0.2268], ["Ga", 0.1667, 0.3333, 0.2268], ["Ga", 0.3333, 0.6667, 0.2268], ["Ga", 0.3333, 0.1667, 0.2268], ["Ga", 0.5, 0.5, 0.2268], ["Ga", 0.6667, 0.8333, 0.2268], ["Ga", 0.5, 0.0, 0.2268], ["Ga", 0.6667, 0.3333, 0.2268], ["Ga", 0.8333, 0.6667, 0.2268], ["Ga", 0.8333, 0.1667, 0.2268], ["N", 0.1667, 0.6667, 0.2408], ["N", 0.3333, 1.0, 0.2408], ["N", 0.1667, 0.1667, 0.2408], ["N", 0.3333, 0.5, 0.2408], ["N", 0.5, 0.8333, 0.2408], ["N", 0.5, 0.3333, 0.2408], ["N", 0.6667, 0.6667, 0.2408], ["N", 0.8333, 1.0, 0.2408], ["N", 0.6667, 0.1667, 0.2408], ["N", 0.8333, 0.5, 0.2408], ["N", 0.0, 0.8333, 0.2408], ["N", 1.0, 0.3333, 0.2408], ["H", 0.3333, 1.0, 0.2631], ["H", 0.1667, 0.1667, 0.2631], ["H", 0.3333, 0.5, 0.2631], ["H", 0.5, 0.8333, 0.2631], ["H", 0.6667, 0.6667, 0.2631], ["H", 0.6667, 0.1667, 0.2631], ["H", 0.8333, 0.5, 0.2631], ["H", 0.0, 0.8333, 0.2631], ["H", 1.0, 0.3333, 0.2631], ["O", 0.3563, 0.1897, 0.9593], ["O", 0.1765, 0.8661, 0.7858], ["Y", 0.8823, 0.5897, 0.866], ["Sm", 0.378, 0.0883, 0.7966], ["Y", 0.6447, 0.6614, 0.6775], ["Y", 0.2382, 0.9028, 0.7385], ["O", 0.1017, 0.303, 0.9012], ["O", 0.5495, 0.7314, 0.7114], ["Sm", 0.5575, 0.2533, 0.9198], ["Sm", 0.5393, 0.8977, 0.7977], ["Y", 0.8601, 0.0426, 0.6835], ["O", 0.8508, 0.3345, 0.762], ["O", 0.3669, 0.7096, 0.9604], ["O", 0.4284, 0.8976, 0.8899], ["O", 0.6349, 0.8862, 0.8412], ["O", 0.3003, 0.5946, 0.8985], ["O", 0.6855, 0.3657, 0.9581], ["O", 0.8545, 0.1806, 0.6508], ["O", 0.6972, 0.4534, 0.8358], ["Sm", 0.2758, 0.4422, 0.8021], ["Sm", 0.8604, 0.9002, 0.9378], ["O", 0.0124, 0.1922, 0.7156], ["O", 0.5198, 0.711, 0.7766], ["Sm", 0.1237, 0.6591, 0.808], ["Sm", 0.2884, 0.9585, 0.8659], ["Sm", 0.1451, 0.6455, 0.6816], ["O", 0.4833, 0.0433, 0.6542], ["O", 0.7151, 0.4614, 0.9026], ["O", 0.0372, 0.7313, 0.7174], ["O", 0.8615, 0.1184, 0.9604], ["O", 0.1017, 0.7747, 0.848], ["O", 0.2336, 0.0788, 0.8346], ["Sm", 0.4517, 0.7206, 0.8663], ["Y", 0.8975, 0.2363, 0.9229], ["Sm", 0.8769, 0.557, 0.9379], ["O", 0.6894, 0.3484, 0.6512], ["O", 0.3216, 0.7831, 0.7134], ["O", 0.0003, 0.4678, 0.7118], ["Sm", 0.2146, 0.2009, 0.7216], ["Sm", 0.6142, 0.0773, 0.8619], ["O", 0.118, 0.753, 0.9591], ["O", 0.6627, 0.8339, 0.961], ["O", 0.8073, 0.6846, 0.9608], ["O", 0.0638, 0.2686, 0.7904], ["O", 0.7189, 0.0054, 0.7665], ["Y", 0.5, 0.8817, 0.6811], ["Y", 0.61, 0.5907, 0.9119], ["O", 0.9069, 0.0391, 0.8997], ["O", 0.5667, 0.5963, 0.8655], ["Sm", 0.2361, 0.9679, 0.9438], ["O", 0.0657, 0.0085, 0.9607], ["O", 0.9756, 0.4769, 0.838], ["O", 0.6868, 0.0737, 0.7023], ["Y", 0.3714, 0.6425, 0.7412], ["Y", 0.1323, 0.4674, 0.8681], ["O", 0.8317, 0.6878, 0.6548], ["Sm", 0.506, 0.2646, 0.6774], ["O", 0.6602, 0.8465, 0.6546], ["O", 0.973, 0.4443, 0.9603], ["O", 0.339, 0.6881, 0.6555], ["Y", 0.655, 0.1529, 0.7449], ["Y", 0.2404, 0.2621, 0.932], ["Y", 0.8341, 0.3261, 0.6795], ["O", 0.4346, 0.3703, 0.9085], ["Sm", 0.531, 0.8866, 0.9329], ["O", 0.4951, 0.1875, 0.8706], ["O", 0.9005, 0.5917, 0.7888], ["O", 0.2994, 0.1445, 0.7584], ["Y", 0.7076, 0.6183, 0.8033], ["Y", 0.8773, 0.0838, 0.8018], ["O", 0.6936, 0.5886, 0.7521], ["O", 0.9565, 0.0236, 0.8394], ["O", 0.6737, 0.3314, 0.7133], ["O", 0.2134, 0.0553, 0.9026], ["Sm", 0.0305, 0.8911, 0.8151], ["O", 0.2175, 0.0251, 0.7023], ["O", 0.1991, 0.3866, 0.9613], ["O", 0.2936, 0.4162, 0.7499], ["O", 0.473, 0.4361, 0.8036], ["O", 0.504, 0.4628, 0.6536], ["O", 0.8349, 0.8482, 0.7049], ["O", 0.6239, 0.7984, 0.9034], ["Sm", 0.1823, 0.5627, 0.9378], ["O", 0.0014, 0.4857, 0.6515], ["O", 0.0063, 0.5198, 0.9025], ["O", 0.6862, 0.1474, 0.9077], ["O", 0.2462, 0.3512, 0.8481], ["Sm", 0.7904, 0.3621, 0.8072], ["O", 0.2831, 0.6167, 0.8323], ["Y", 0.8716, 0.5412, 0.7407], ["Sm", 0.7892, 0.8566, 0.8681], ["Sm", 0.7253, 0.8157, 0.7467], ["O", 0.8493, 0.74, 0.9027], ["O", 0.425, 0.3454, 0.7087], ["Sm", 0.4969, 0.3798, 0.7544], ["O", 0.0094, 0.0205, 0.6535], ["O", 0.4591, 0.0119, 0.9572], ["O", 0.5844, 0.2661, 0.7798], ["O", 0.7416, 0.1545, 0.822], ["O", 0.8576, 0.866, 0.7861], ["O", 0.8447, 0.736, 0.8391], ["O", 0.186, 0.5716, 0.7715], ["Sm", 0.4787, 0.3751, 0.8532], ["Sm", 0.1165, 0.1469, 0.8691], ["O", 0.4498, 0.9791, 0.7636], ["Y", 0.0186, 0.858, 0.6805], ["Sm", 0.049, 0.3587, 0.7477], ["O", 0.1447, 0.8039, 0.6528], ["O", 0.4286, 0.9643, 0.8291]]}, "structure_after_r2scan": {"lattice_angstrom": [[9.567, 5.524, 0.0], [-9.567, 5.524, 0.0], [0.0, 0.0, 45.804]], "sites_fractional": [["Ga", 0.9983, 0.4997, 0.6114], ["Ga", 0.1617, 0.8281, 0.6123], ["Ga", 0.9967, 0.9999, 0.6132], ["Ga", 0.1657, 0.3371, 0.6056], ["Ga", 0.3324, 0.6699, 0.6148], ["Ga", 0.3321, 0.1656, 0.6032], ["Ga", 0.4992, 0.4969, 0.6133], ["Ga", 0.6638, 0.8331, 0.6134], ["Ga", 0.4999, 0.0063, 0.6147], ["Ga", 0.671, 0.337, 0.6111], ["Ga", 0.8331, 0.6672, 0.6146], ["Ga", 0.829, 0.1651, 0.6114], ["N", 0.1669, 0.665, 0.5978], ["N", 0.3292, 0.9969, 0.5981], ["N", 0.1651, 0.1683, 0.5979], ["N", 0.3343, 0.503, 0.5989], ["N", 0.4985, 0.8373, 0.5995], ["N", 0.4998, 0.3321, 0.5971], ["N", 0.6645, 0.666, 0.5991], ["N", 0.8314, 0.9986, 0.5984], ["N", 0.6644, 0.1674, 0.5975], ["N", 0.8348, 0.5048, 0.5976], ["N", 0.9983, 0.8354, 0.5985], ["N", 0.9975, 0.3308, 0.5971], ["Ga", 0.1672, 0.6663, 0.5561], ["Ga", 0.3332, 0.9964, 0.5552], ["Ga", 0.1641, 0.1653, 0.5543], ["Ga", 0.3357, 0.5032, 0.5558], ["Ga", 0.5002, 0.8342, 0.5571], ["Ga", 0.5026, 0.3357, 0.5547], ["Ga", 0.6677, 0.6676, 0.5568], ["Ga", 0.8322, 0.999, 0.5563], ["Ga", 0.6657, 0.1661, 0.5559], ["Ga", 0.834, 0.5019, 0.5559], ["Ga", 0.999, 0.8326, 0.5565], ["Ga", 0.9977, 0.3331, 0.5548], ["N", 0.0, 0.5, 0.5419], ["N", 0.1667, 0.8333, 0.5419], ["N", 0.0, 0.0, 0.5419], ["N", 0.1667, 0.3333, 0.5419], ["N", 0.3333, 0.6667, 0.5419], ["N", 0.3333, 0.1667, 0.5419], ["N", 0.5, 0.5, 0.5419], ["N", 0.6667, 0.8333, 0.5419], ["N", 0.5, 0.0, 0.5419], ["N", 0.6667, 0.3333, 0.5419], ["N", 0.8333, 0.6667, 0.5419], ["N", 0.8333, 0.1667, 0.5419], ["Ga", 0.0, 0.5, 0.4992], ["Ga", 0.1667, 0.8333, 0.4992], ["Ga", 0.0, 0.0, 0.4992], ["Ga", 0.1667, 0.3333, 0.4992], ["Ga", 0.3333, 0.6667, 0.4992], ["Ga", 0.3333, 0.1667, 0.4992], ["Ga", 0.5, 0.5, 0.4992], ["Ga", 0.6667, 0.8333, 0.4992], ["Ga", 0.5, 0.0, 0.4992], ["Ga", 0.6667, 0.3333, 0.4992], ["Ga", 0.8333, 0.6667, 0.4992], ["Ga", 0.8333, 0.1667, 0.4992], ["N", 0.1667, 0.6667, 0.4852], ["N", 0.3333, 1.0, 0.4852], ["N", 0.1667, 0.1667, 0.4852], ["N", 0.3333, 0.5, 0.4852], ["N", 0.5, 0.8333, 0.4852], ["N", 0.5, 0.3333, 0.4852], ["N", 0.6667, 0.6667, 0.4852], ["N", 0.8333, 1.0, 0.4852], ["N", 0.6667, 0.1667, 0.4852], ["N", 0.8333, 0.5, 0.4852], ["N", 0.0, 0.8333, 0.4852], ["N", 1.0, 0.3333, 0.4852], ["Ga", 0.1667, 0.6667, 0.4425], ["Ga", 0.3333, 1.0, 0.4425], ["Ga", 0.1667, 0.1667, 0.4425], ["Ga", 0.3333, 0.5, 0.4425], ["Ga", 0.5, 0.8333, 0.4425], ["Ga", 0.5, 0.3333, 0.4425], ["Ga", 0.6667, 0.6667, 0.4425], ["Ga", 0.8333, 1.0, 0.4425], ["Ga", 0.6667, 0.1667, 0.4425], ["Ga", 0.8333, 0.5, 0.4425], ["Ga", 0.0, 0.8333, 0.4425], ["Ga", 1.0, 0.3333, 0.4425], ["N", 0.0, 0.5, 0.4285], ["N", 0.1667, 0.8333, 0.4285], ["N", 0.0, 0.0, 0.4285], ["N", 0.1667, 0.3333, 0.4285], ["N", 0.3333, 0.6667, 0.4285], ["N", 0.3333, 0.1667, 0.4285], ["N", 0.5, 0.5, 0.4285], ["N", 0.6667, 0.8333, 0.4285], ["N", 0.5, 0.0, 0.4285], ["N", 0.6667, 0.3333, 0.4285], ["N", 0.8333, 0.6667, 0.4285], ["N", 0.8333, 0.1667, 0.4285], ["Ga", 0.0, 0.5, 0.3857], ["Ga", 0.1667, 0.8333, 0.3857], ["Ga", 0.0, 0.0, 0.3857], ["Ga", 0.1667, 0.3333, 0.3857], ["Ga", 0.3333, 0.6667, 0.3857], ["Ga", 0.3333, 0.1667, 0.3857], ["Ga", 0.5, 0.5, 0.3857], ["Ga", 0.6667, 0.8333, 0.3857], ["Ga", 0.5, 0.0, 0.3857], ["Ga", 0.6667, 0.3333, 0.3857], ["Ga", 0.8333, 0.6667, 0.3857], ["Ga", 0.8333, 0.1667, 0.3857], ["N", 0.1667, 0.6667, 0.3718], ["N", 0.3333, 1.0, 0.3718], ["N", 0.1667, 0.1667, 0.3718], ["N", 0.3333, 0.5, 0.3718], ["N", 0.5, 0.8333, 0.3718], ["N", 0.5, 0.3333, 0.3718], ["N", 0.6667, 0.6667, 0.3718], ["N", 0.8333, 1.0, 0.3718], ["N", 0.6667, 0.1667, 0.3718], ["N", 0.8333, 0.5, 0.3718], ["N", 0.0, 0.8333, 0.3718], ["N", 1.0, 0.3333, 0.3718], ["H", 0.3333, 1.0, 0.3495], ["H", 0.1667, 0.1667, 0.3495], ["H", 0.3333, 0.5, 0.3495], ["H", 0.5, 0.8333, 0.3495], ["H", 0.6667, 0.6667, 0.3495], ["H", 0.6667, 0.1667, 0.3495], ["H", 0.8333, 0.5, 0.3495], ["H", 0.0, 0.8333, 0.3495], ["H", 1.0, 0.3333, 0.3495], ["Ga", 0.996, 0.4871, 0.9999], ["Ga", 0.1528, 0.8099, 0.0003], ["Ga", 0.0154, 0.0056, 0.0014], ["Ga", 0.1701, 0.3413, 0.0018], ["Ga", 0.3458, 0.6779, 0.9991], ["Ga", 0.3372, 0.169, 0.9997], ["Ga", 0.5013, 0.4989, 0.0084], ["Ga", 0.6678, 0.8311, 0.9996], ["Ga", 0.4966, 0.0061, 0.0015], ["Ga", 0.6726, 0.3368, 0.9981], ["Ga", 0.8332, 0.6714, 0.0016], ["Ga", 0.8319, 0.156, 0.9989], ["N", 0.1675, 0.6542, 0.0141], ["N", 0.3207, 0.9922, 0.0137], ["N", 0.1763, 0.1769, 0.0149], ["N", 0.3394, 0.5084, 0.0151], ["N", 0.5073, 0.843, 0.0146], ["N", 0.5047, 0.3326, 0.0145], ["N", 0.6655, 0.6663, 0.0159], ["N", 0.8394, 0.9939, 0.014], ["N", 0.6705, 0.17, 0.0135], ["N", 0.8372, 0.5034, 0.0138], ["N", 0.0026, 0.833, 0.0153], ["N", 0.9958, 0.3234, 0.0148], ["Ga", 0.1666, 0.6647, 0.0564], ["Ga", 0.3306, 0.9983, 0.0564], ["Ga", 0.1679, 0.168, 0.0569], ["Ga", 0.3325, 0.5016, 0.0577], ["Ga", 0.5012, 0.8348, 0.0566], ["Ga", 0.5009, 0.3311, 0.0574], ["Ga", 0.6683, 0.6688, 0.058], ["Ga", 0.8343, 0.9996, 0.0562], ["Ga", 0.668, 0.1675, 0.0561], ["Ga", 0.834, 0.5003, 0.0562], ["Ga", 0.0009, 0.8337, 0.0571], ["Ga", 0.9985, 0.3316, 0.0568], ["N", 0.0, 0.5, 0.0707], ["N", 0.1667, 0.8333, 0.0707], ["N", 0.0, 0.0, 0.0707], ["N", 0.1667, 0.3333, 0.0707], ["N", 0.3333, 0.6667, 0.0707], ["N", 0.3333, 0.1667, 0.0707], ["N", 0.5, 0.5, 0.0707], ["N", 0.6667, 0.8333, 0.0707], ["N", 0.5, 0.0, 0.0707], ["N", 0.6667, 0.3333, 0.0707], ["N", 0.8333, 0.6667, 0.0707], ["N", 0.8333, 0.1667, 0.0707], ["Ga", 0.0, 0.5, 0.1134], ["Ga", 0.1667, 0.8333, 0.1134], ["Ga", 0.0, 0.0, 0.1134], ["Ga", 0.1667, 0.3333, 0.1134], ["Ga", 0.3333, 0.6667, 0.1134], ["Ga", 0.3333, 0.1667, 0.1134], ["Ga", 0.5, 0.5, 0.1134], ["Ga", 0.6667, 0.8333, 0.1134], ["Ga", 0.5, 0.0, 0.1134], ["Ga", 0.6667, 0.3333, 0.1134], ["Ga", 0.8333, 0.6667, 0.1134], ["Ga", 0.8333, 0.1667, 0.1134], ["N", 0.1667, 0.6667, 0.1274], ["N", 0.3333, 1.0, 0.1274], ["N", 0.1667, 0.1667, 0.1274], ["N", 0.3333, 0.5, 0.1274], ["N", 0.5, 0.8333, 0.1274], ["N", 0.5, 0.3333, 0.1274], ["N", 0.6667, 0.6667, 0.1274], ["N", 0.8333, 1.0, 0.1274], ["N", 0.6667, 0.1667, 0.1274], ["N", 0.8333, 0.5, 0.1274], ["N", 0.0, 0.8333, 0.1274], ["N", 1.0, 0.3333, 0.1274], ["Ga", 0.1667, 0.6667, 0.1701], ["Ga", 0.3333, 1.0, 0.1701], ["Ga", 0.1667, 0.1667, 0.1701], ["Ga", 0.3333, 0.5, 0.1701], ["Ga", 0.5, 0.8333, 0.1701], ["Ga", 0.5, 0.3333, 0.1701], ["Ga", 0.6667, 0.6667, 0.1701], ["Ga", 0.8333, 1.0, 0.1701], ["Ga", 0.6667, 0.1667, 0.1701], ["Ga", 0.8333, 0.5, 0.1701], ["Ga", 0.0, 0.8333, 0.1701], ["Ga", 1.0, 0.3333, 0.1701], ["N", 0.0, 0.5, 0.1841], ["N", 0.1667, 0.8333, 0.1841], ["N", 0.0, 0.0, 0.1841], ["N", 0.1667, 0.3333, 0.1841], ["N", 0.3333, 0.6667, 0.1841], ["N", 0.3333, 0.1667, 0.1841], ["N", 0.5, 0.5, 0.1841], ["N", 0.6667, 0.8333, 0.1841], ["N", 0.5, 0.0, 0.1841], ["N", 0.6667, 0.3333, 0.1841], ["N", 0.8333, 0.6667, 0.1841], ["N", 0.8333, 0.1667, 0.1841], ["Ga", 0.0, 0.5, 0.2268], ["Ga", 0.1667, 0.8333, 0.2268], ["Ga", 0.0, 0.0, 0.2268], ["Ga", 0.1667, 0.3333, 0.2268], ["Ga", 0.3333, 0.6667, 0.2268], ["Ga", 0.3333, 0.1667, 0.2268], ["Ga", 0.5, 0.5, 0.2268], ["Ga", 0.6667, 0.8333, 0.2268], ["Ga", 0.5, 0.0, 0.2268], ["Ga", 0.6667, 0.3333, 0.2268], ["Ga", 0.8333, 0.6667, 0.2268], ["Ga", 0.8333, 0.1667, 0.2268], ["N", 0.1667, 0.6667, 0.2408], ["N", 0.3333, 1.0, 0.2408], ["N", 0.1667, 0.1667, 0.2408], ["N", 0.3333, 0.5, 0.2408], ["N", 0.5, 0.8333, 0.2408], ["N", 0.5, 0.3333, 0.2408], ["N", 0.6667, 0.6667, 0.2408], ["N", 0.8333, 1.0, 0.2408], ["N", 0.6667, 0.1667, 0.2408], ["N", 0.8333, 0.5, 0.2408], ["N", 0.0, 0.8333, 0.2408], ["N", 1.0, 0.3333, 0.2408], ["H", 0.3333, 1.0, 0.2631], ["H", 0.1667, 0.1667, 0.2631], ["H", 0.3333, 0.5, 0.2631], ["H", 0.5, 0.8333, 0.2631], ["H", 0.6667, 0.6667, 0.2631], ["H", 0.6667, 0.1667, 0.2631], ["H", 0.8333, 0.5, 0.2631], ["H", 0.0, 0.8333, 0.2631], ["H", 1.0, 0.3333, 0.2631], ["O", 0.357, 0.1922, 0.9597], ["O", 0.1706, 0.8792, 0.7831], ["Y", 0.8619, 0.5959, 0.8641], ["Sm", 0.3668, 0.0972, 0.7964], ["Y", 0.6412, 0.6411, 0.6779], ["Y", 0.2427, 0.9138, 0.7359], ["O", 0.1038, 0.3309, 0.9051], ["O", 0.5328, 0.7052, 0.7082], ["Sm", 0.5402, 0.2525, 0.9201], ["Sm", 0.4933, 0.8631, 0.7967], ["Y", 0.8466, 0.0301, 0.6802], ["O", 0.8301, 0.3416, 0.7591], ["O", 0.3723, 0.7151, 0.9599], ["O", 0.3928, 0.9492, 0.9065], ["O", 0.6294, 0.8976, 0.8377], ["O", 0.2519, 0.635, 0.8903], ["O", 0.6815, 0.3681, 0.959], ["O", 0.8219, 0.166, 0.6505], ["O", 0.6861, 0.4638, 0.8333], ["Sm", 0.2591, 0.4415, 0.7993], ["Sm", 0.8697, 0.9064, 0.9385], ["O", 0.9932, 0.1928, 0.7102], ["O", 0.513, 0.6963, 0.7717], ["Sm", 0.1217, 0.6752, 0.8056], ["Sm", 0.2721, 0.965, 0.8675], ["Sm", 0.138, 0.6426, 0.6804], ["O", 0.4856, 0.0269, 0.6537], ["O", 0.6938, 0.4683, 0.9024], ["O", 0.0439, 0.7464, 0.7163], ["O", 0.8152, 0.1044, 0.9602], ["O", 0.0819, 0.7847, 0.8474], ["O", 0.2353, 0.1059, 0.8357], ["Sm", 0.434, 0.7027, 0.8625], ["Y", 0.8931, 0.253, 0.9248], ["Sm", 0.8668, 0.5567, 0.9377], ["O", 0.6743, 0.3456, 0.6501], ["O", 0.3211, 0.7814, 0.7124], ["O", 0.9736, 0.4693, 0.7098], ["Sm", 0.2013, 0.2017, 0.7167], ["Sm", 0.6119, 0.0844, 0.8628], ["O", 0.116, 0.7521, 0.9603], ["O", 0.6567, 0.81, 0.9601], ["O", 0.8226, 0.6993, 0.963], ["O", 0.0356, 0.2644, 0.79], ["O", 0.6957, 0.0138, 0.7721], ["Y", 0.4955, 0.8612, 0.6802], ["Y", 0.5959, 0.5976, 0.9126], ["O", 0.9029, 0.0566, 0.9008], ["O", 0.5583, 0.5975, 0.8666], ["Sm", 0.2559, 0.9626, 0.9419], ["O", 0.0706, 0.026, 0.9623], ["O", 0.9728, 0.5042, 0.8364], ["O", 0.6737, 0.01, 0.7095], ["Y", 0.3584, 0.6285, 0.7375], ["Y", 0.0919, 0.4614, 0.8678], ["O", 0.8349, 0.6838, 0.6541], ["Sm", 0.4728, 0.2284, 0.6749], ["O", 0.6588, 0.8326, 0.6537], ["O", 0.9713, 0.4437, 0.9605], ["O", 0.332, 0.6754, 0.6542], ["Y", 0.6375, 0.1424, 0.7446], ["Y", 0.2235, 0.249, 0.9348], ["Y", 0.8191, 0.3246, 0.6777], ["O", 0.4158, 0.3816, 0.911], ["Sm", 0.563, 0.9279, 0.9361], ["O", 0.4929, 0.1976, 0.8696], ["O", 0.8946, 0.6092, 0.7878], ["O", 0.2862, 0.1402, 0.7546], ["Y", 0.6991, 0.6288, 0.7988], ["Y", 0.8513, 0.0835, 0.8058], ["O", 0.695, 0.5868, 0.7472], ["O", 0.9524, 0.032, 0.8398], ["O", 0.632, 0.2721, 0.7084], ["O", 0.1976, 0.0682, 0.9041], ["Sm", 0.0163, 0.8993, 0.8128], ["O", 0.2369, 0.0363, 0.6965], ["O", 0.1961, 0.3869, 0.9631], ["O", 0.2736, 0.4042, 0.7472], ["O", 0.4583, 0.4311, 0.8013], ["O", 0.4933, 0.4644, 0.6515], ["O", 0.8358, 0.8458, 0.7027], ["O", 0.593, 0.8049, 0.9002], ["Sm", 0.1845, 0.5648, 0.9365], ["O", 0.9927, 0.4736, 0.6499], ["O", 0.962, 0.4849, 0.9013], ["O", 0.6828, 0.1538, 0.9091], ["O", 0.2392, 0.3869, 0.8489], ["Sm", 0.7845, 0.3686, 0.8061], ["O", 0.3076, 0.6525, 0.8211], ["Y", 0.8822, 0.566, 0.741], ["Sm", 0.7792, 0.8664, 0.8681], ["Sm", 0.7131, 0.8438, 0.7425], ["O", 0.8374, 0.744, 0.9025], ["O", 0.4177, 0.3517, 0.7047], ["Sm", 0.4893, 0.3805, 0.7513], ["O", 0.0141, 0.028, 0.6524], ["O", 0.4715, 0.03, 0.9631], ["O", 0.574, 0.2613, 0.7786], ["O", 0.79, 0.2051, 0.8345], ["O", 0.8354, 0.8681, 0.7845], ["O", 0.8235, 0.7393, 0.8368], ["O", 0.1687, 0.5715, 0.7666], ["Sm", 0.4668, 0.3757, 0.8512], ["Sm", 0.1121, 0.1689, 0.8701], ["O", 0.4344, 0.9763, 0.7628], ["Y", 0.0197, 0.8619, 0.6787], ["Sm", 0.0258, 0.3503, 0.7453], ["O", 0.1438, 0.8065, 0.6511], ["O", 0.4158, 0.964, 0.8312]]}, "definitions": "The barrier for holes is the channel's valence edge less the insulator's, and that for electrons is the insulator's conduction edge less the channel's. By our own rule, the glass's valence edge passes over one filled level for every 20 anions, which in oxides usually puts it 0.2 to 0.7 eV under the highest, and with nitrogen can put it further. Its conduction edge passes over up to as many empty levels that are spread over fewer than ten atoms.", "notes_on_the_results": {"known_limit": "Against 12 measured cases on GaN and SiC, ten of this method's conduction edges were within about 0.8 eV, as often high as low. MgO's was about 3 eV too low, and that of an oxide of Al and Ti 1.5 eV too high. So a change in the barrier for electrons between insulators was no better than predicting none. Where our DFT code holds a lanthanide's 4f shell in the core, it uses pslibrary's PAW files with an added f projector. That projector was set by agreement with VASP, so a repeat in VASP isn't wholly independent. "}, "run_times": ["r²SCAN and HSE06 on the channel's crystal in our DFT code (4 atoms): 11 s on 16 vCPUs (Intel Xeon).", "melt, quench and vibrations of the glass with PET-MAD, 6 runs (100 atoms): 1,349 to 2,291 s each on 4 vCPUs (AMD EPYC).", "r²SCAN relaxation of the glass in our DFT code, 6 runs (100 atoms): 119 to 836 s each on 16 vCPUs (AMD EPYC, Intel Xeon).", "levels of the glass in our DFT code, once with HSE06 and twice with dielectric-dependent PBE0, 6 runs (100 atoms): 245 to 994 s each on 16 vCPUs (AMD EPYC, Intel Xeon).", "melt and quench of the insulator on the channel with PET-MAD, 10 runs (277 atoms): 1,003 to 1,555 s each on 16 vCPUs (AMD EPYC).", "r²SCAN relaxation of the stack in our DFT code, 10 runs (367 atoms): 505 to 1,179 s each on 16 vCPUs (AMD EPYC, Intel Xeon)."]}